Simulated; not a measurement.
{"formula": "Ag3PdCl7", "space_group": "Cm", "property": "spin–orbit splittings at the band edges", "method": {"name": "r²SCAN with spin–orbit coupling", "program": "dft", "known_error": "In our tests on 11 semiconductors with no atom heavier than tellurium, r²SCAN's split-off energies were typically 5% under the measured ones (in Carrier and Wei, arXiv:cond-mat/0403409), while its gaps are usually too narrow, and its spin splittings have had only one test against measurement (Sakano et al., arXiv:1205.3005)."}, "notes": ["The bands, and so the gap, were made self-consistent with spin–orbit coupling, with no atom moved.", "Coordinates of k are in the reciprocal axes of the conventional cell.", "The remaining notes are on the crystal's structure and ground state.", "r²SCAN+rVV10 puts Cu's and Ag's filled d levels too high, so such a compound's gap is typically 1 to 2 eV too narrow, and can close."], "caution": "Some of these results are doubtful; see the notes after them.", "values": {"r²SCAN_gap_without_the_coupling_eV": 0.38, "r²SCAN_gap_with_the_coupling_eV": 0.34, "valence_top_at": "near k = (0, 0.72, 0)", "conduction_bottom_at": "zone-boundary point k = (1, 0, −0.5)", "valence_spin_splitting_meV": 89, "conduction_spin_splitting_meV": 0, "conduction_spin_splitting_coefficient_α_eV_Å": 0.08}, "structure": {"cell": {"a": 11.539, "b": 7.388, "c": 7.445, "beta": 123.39}, "sites": [["Ag", "2a", 0, 0, 0], ["Ag", "4b", -0.0021, 0.2919, 0.5679], ["Pd", "2a", 0.4102, 0, 0.0436], ["Cl", "2a", 0.2965, 0, 0.2293], ["Cl", "2a", 0.5352, 0, 0.8794], ["Cl", "2a", 0.8976, 0, 0.5999], ["Cl", "4b", 0.0594, 0.2694, 0.2739], ["Cl", "4b", 0.2642, 0.2255, 0.8127]], "relaxed_in": "r²SCAN+rVV10", "starting_structure": "a calculated one from the Alexandria database"}, "ground_state": {"method": "r²SCAN+rVV10", "program": "dft", "energy_above_hull_meV_per_atom": 60, "magnetic_order": "none"}, "notes_on_the_results": {"notes": ["r²SCAN's gap with the coupling, 0.34 eV, is well under HSE06's with spin–orbit coupling, 1.05, which can make the spin splittings many times too large.", "Without the coupling, neither edge is a threefold level that lies clear of the other bands, so no split-off energy is given.", "Spins at the valence edge: the band's two branches lie 89 meV apart, with their spins roughly along [1 0 1]. The edge is a valley away from the k-points at which time reversal makes them meet, so it has no linear coefficient. Of such points the band comes nearest to the edge at Γ, 35 meV lower, near which its branches part by 2αk, with α of 0.17 eV Å along [0 1 0], 0.06 along [1 0 −2], and next to nothing at right angles to both.", "Spins at the conduction edge: the band's two branches lie within 1 meV of each other. Near the zone-boundary point k = (1, 0, −0.5) they part by 2αk, with a linear coefficient α of 0.08 eV Å along [0 1 0], under 0.05 roughly along [0 0 1], and next to nothing at right angles to both. The spins mix Rashba's pattern with Dresselhaus's. Their component along any one axis makes up at most 78% of their squared length, with each direction of k weighted by its splitting squared. Rashba's pattern makes up 76% of the spins' squared length, with the same weights.", "The remaining notes are on the crystal's structure and ground state.", "The crystal's relaxation moved far from the starting structure."]}, "run_times": {"this_property": ["r²SCAN single point, 2 runs (11 atoms): 17 s (36 k-points) and 37 s (144 k-points) on 4 vCPUs (Intel Xeon).", "r²SCAN single point with band energies, 2 runs (11 atoms, 100 k-points): 21 s (bands at 53 k-points) and 31 s (bands at 140 k-points) on 16 vCPUs (Intel Xeon).", "r²SCAN+SOC single point with band energies (11 atoms, 60 k-points, with a search for the band edges over many further k-points): 47 s on 16 vCPUs (Intel Xeon).", "Together these used 30 vCPU-minutes."]}}